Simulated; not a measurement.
{"title": "A matched pair for the selective deposition of Mo: MoO₂Br₂, with no inhibitor, on Co(0001) and on SiO₂", "precursor": "MoO₂Br₂ [dibromodioxomolybdenum]", "co-reactant": "H₂ [hydrogen]", "series": ["Selective deposition: MoO₂Br₂ [dibromodioxomolybdenum], with no inhibitor, on two surfaces. The first is each member in turn, and the second is amorphous SiO₂ with 4.1 OH per nm²", "Selective deposition: each precursor, with no inhibitor, on two surfaces. The first is bare Co(0001), and the second is amorphous SiO₂ with 4.1 OH per nm²"], "method": "Plane-wave PAW DFT, on periodic slabs. Learned potentials quenched any glass and proposed the poses and paths, and r²SCAN+rVV10 refined the lowest, so it gives the structures, bond lengths and charges. The other functionals' energies are single points on those structures, with hybrids only where the slab has a gap. A lower pose or path may exist, and only a few sorts of first reaction were searched.", "known_errors": "Such calculations failed our test of whether they predict a measured selectivity. A kinetic rule, which we fixed beforehand, turned their energies into a call of growth on one surface, on the other, or with no selectivity. It was right for 22 of 50 published cases (44%), where always saying “no selectivity” is right for 25. Of the 25 selective cases it got 6 and had 3 backwards, and it called 9 of the other 25 selective. Where all the functionals agreed it was right for 19 of 38. On 24 further cases it got 11, as does that same guess. This tests the slabs, the energies and that rule together, and says nothing of any one energy's accuracy. The simpler comparisons of rates that are given here weren't tested themselves, and neither they nor the methods' agreement should be read as a forecast of whether or where a film grows. Each surface is one small, ideal patch, which is taken to stay as it is. A rate is that of the most reactive site that was found, however scarce, so a face with few such sites can seem as reactive as one with many. Steps, grain boundaries, dirt, later reactions, the precursor's decomposition in the gas and the growth of nuclei are left out, so a ratio of first steps' rates isn't a film's selectivity. This method's transition states missed our check against measurements: r²SCAN+rVV10 put 18 of 19, mostly of small molecules on silicon and metals, lower against the gas than experiments do, and was off by 0.38 eV on average (76% of their mean size, or 3.7 decades in a rate at 250 °C), and rev-vdW-DF2 by 0.30 eV (59%). A second check judged r²SCAN+rVV10's mean errors by pass marks that we fixed beforehand. Its measurements are mostly of small molecules, and its desorptions mostly of weakly bound ones, near 200 K. The 55 free-energy barriers to desorption from metals were 22% off, mostly too high, which passes, but is no better than guessing one value for all (rev-vdW-DF2 was 30% off, mostly too low, and misses). Without Au and Ag r²SCAN+rVV10's error is 32%, which would miss. The 31 on bare oxides and graphite were 18% off, which passes (rev-vdW-DF2 was 29% off, and misses). The 20 prefactors of desorption were 1.5 decades off, mostly too high, which only just passes, but is no better than guessing one value for all. The 16 free-energy barriers to a first reaction on metals were 26% off, mostly too low, which misses (rev-vdW-DF2 was 26% off, mostly too low, and misses). The 14 free-energy barriers to a layer's decomposition on metals were 51% off, mostly too high, which misses, and is no better than guessing one value for all (rev-vdW-DF2 was 50% off, and misses). The worst was four times too high, in a perfect layer that left its fragments no free site, and 3 more layers gave no value. The 10 chances that a precursor reacts at a collision were 4.2 decades off, too high in 8, which misses, and is no better than guessing one value for all (rev-vdW-DF2 was 4.0 decades off, too high in 8, and misses). About half of those references are our estimates from the dose that saturates a face, whereas the calculation is for its best site. The 12 chances that H₂ or CH₄ reacts at a collision with a metal were 1.6 decades off, too high in 12, which passes (rev-vdW-DF2 was 1.0 decades off, too high in 10, and passes). The 43 full layers' densities were 27% off, which misses. On metals the outcome was right for 42 of 43 molecules that react on heating, and 18 of 27 that leave whole, which misses. Another 5 of its slowest cases hadn't ended. No rate was checked for a precursor of Mo, Ru or Hf, on a native oxide, or for any precursor on a layer. The SiO₂ slab isn't in its lowest form. The values here count from the slab as it was prepared, unless they say otherwise.", "definitions": "Energies are electronic ones, in eV, with no zero-point term. A binding energy, a top and a reaction energy count from the surface and the molecule apart, and are negative where they lie lower. A reaction's top is its highest saddle, or what stands in for one, and its products may lie higher still. Its barrier is that top above the whole molecule's bound state, as it's given. No barrier was searched between that state and the gas or a path's start, so the desorption barrier is taken as the binding's size. A reaction's values are those of the site where its path was followed, and its product may lie lower at another. A table of the fastest reaction's rates takes each method's own fastest at each temperature. A star marks what is bound to the surface, and ·H a molecule or ligand that has taken up a hydrogen.", "rates": {"about": "Rates are by transition-state theory, from each named method's energies on r²SCAN+rVV10's structures, with a value for each temperature. The spread is the range of the methods' logarithms. rev-vdW-DF2 and optB88-vdW are close kin, so their agreement shows little. Gases are ideal, with their translation, rigid rotation, symmetry number and spin. Calculated vibrations are r²SCAN+rVV10's harmonic ones, of the whole molecule and of the surface's light atoms that it engages. A small imaginary one counts as real, and any under 50 cm⁻¹ is raised to that. Estimated vibrations come from a rule of ours, which turns a gas's rigid motions into soft vibrations and is fitted to calculated ones, so their prefactors are only typical ones. On 919 calculated states, most of them outside that fit, it misses the free energy's thermal part by 12% on average (about 13-fold in a rate at 280 °C), and by far more with bulky ligands, so it's shifted to match a like calculated state where there is one. Where H₂ meets a precursor's fragment, the estimate for a top or an added product is instead the median of the like calculated ones, which misses those by 7% on average. Every site is taken to cover 0.2 nm², to match the calculated one, to ignore its neighbours and to trap each molecule that strikes it while it's empty. Desorption follows from that by detailed balance. “At once” marks a constant over kT/h, about 10¹³ s⁻¹, where this theory fails and no spread is given. A reaction's rate is how fast an unreacted site is converted for good, if that were its only reaction. A product can fall back until its by-product leaves, or until a further step uses it up, which is assumed to take a second. Only the time that a site spends unreacted is counted, so a rate can exceed that step's. An H atom that splits off an arriving molecule on a metal is assumed not to return. The rate includes the wait for a molecule, so it can't exceed the collisions, and methods that all reach that limit may still differ on the barrier. Tunnelling, other conformers and a weakly bound molecule's free gliding are left out, so the spread isn't the whole error. These are single steps on an ideal face, and not rates of growth.", "celsius": [250, 400, 550], "pressures_Pa": {"precursor": 10, "co-reactant": 100}}, "surfaces": {"Co(0001)": {"is": "bare Co(0001)", "work_function_eV": {"r²SCAN+rVV10": 5.11}}, "SiO₂": {"is": "amorphous SiO₂ with 4.1 OH per nm²", "note": "This is one patch of 1.5 nm² of one glass, whose sites differ from each other and from other patches'. It has strained small rings, and hollows about 5 Å deep.", "slab's_band_edges_from_the_vacuum_eV": {"r²SCAN+rVV10": {"highest_filled": -8.15, "lowest_empty": -1.93}, "HSE06-D3(BJ)": {"highest_filled": -9.09, "lowest_empty": -1.75}}}}, "precursor_on_the_clean_surfaces": {"Co(0001)": {"cell": "0.84 nm², 64 atoms before the gas, 3×3 k-points and 540 eV", "doubts": ["Some of these results are doubtful; see the notes after them."], "whole_molecule": {"held_by": "3 bonds between its Mo and the face's Co, 3 bonds between its O and the face's Co and 5 bonds between its Br and the face's Co", "shortest_distances_Å": {"its Mo to the face's Co": 2.41, "its O to the face's Co": 1.98, "its Br to the face's Co": 2.5}, "its_most_stretched_bond": "Mo–Br, by 21%", "bader_charge_of_the_bound_molecule_e": -1.15, "binding_energy_eV": {"r²SCAN+rVV10": -3.11, "rev-vdW-DF2": -2.57, "optB88-vdW": -2.54, "spread": "0.57 eV (18%)"}, "vibrations": "calculated", "desorption": {"log10_prefactor_per_second_at_400_C": 17.1, "log10_rate_constant_per_second": {"r²SCAN+rVV10": [-11.7, -5.2, -1.2], "rev-vdW-DF2": [-6.5, -1.2, 2.1], "optB88-vdW": [-6.2, -1.0, 2.3], "spread": [5.5, 4.2, 3.5]}}}, "fastest_reaction_by_r²SCAN+rVV10_at_400_C": {"equation": "MoO₂Br₂ → MoO₂Br* + Br*", "doubts": ["Some of these results are doubtful; see the notes after them."], "sort": "scission of its Mo–Br bond", "lengths_at_its_top_Å": {"Mo–Br, parting": 3.02}, "bader_charge_of_the_gas's_atoms_at_its_end_e": -1.2, "barrier_eV": {"r²SCAN+rVV10": 0.07, "rev-vdW-DF2": -0.12, "optB88-vdW": -0.14, "spread": "0.21 eV"}, "top_eV": {"r²SCAN+rVV10": -3.04, "rev-vdW-DF2": -2.69, "optB88-vdW": -2.68, "spread": "0.36 eV (12%)"}, "reaction_energy_eV": {"r²SCAN+rVV10": -3.38, "rev-vdW-DF2": -2.87, "optB88-vdW": -2.88, "spread": "0.51 eV (15%)"}, "vibrations": "calculated", "log10_prefactor_per_second_at_400_C": 11.9, "notes_on_the_results": {"doubts": ["By r²SCAN+rVV10 at 400 °C its product mostly falls back, so its rate rests on the assumed further step, and would be higher if that is quicker, as when its parts move apart on the metal or one of them desorbs.", "Its reaction energy is that of a lower form of the product, to which no way was calculated."]}}, "log10_rate_of_the_fastest_reaction_per_site_per_second": {"r²SCAN+rVV10": [2.2, 1.7, 1.3], "rev-vdW-DF2": [2.5, 1.9, 1.5], "optB88-vdW": [2.9, 2.2, 1.7], "spread": [0.7, 0.5, 0.4]}, "other_reactions": [{"equation": "MoO₂Br₂ → MoOBr₂* + O*", "doubts": ["Some of these results are doubtful; see the notes after them."], "r²SCAN+rVV10": {"top_eV": -2.38, "reaction_energy_eV": -2.5}, "notes_on_the_results": {"doubts": ["Its top is a constrained structure, and no saddle.", "At 400 °C its product mostly falls back.", "Its reaction energy is that of a lower form of the product, to which no way was calculated."]}}], "notes_on_the_results": {"doubts": ["The bound molecule has a bond far longer than in the gas (Mo–Br, by 21%), so it's only loosely called whole."]}}, "SiO₂": {"cell": "1.45 nm², 101 atoms before the gas, 1×1 k-points and 540 eV", "whole_molecule": {"held_by": "2 hydrogen bonds between its O and the face's H", "shortest_distances_Å": {"its O to the face's H": 1.87}, "bader_charge_of_the_bound_molecule_e": 0.04, "binding_energy_eV": {"r²SCAN+rVV10": -0.89, "rev-vdW-DF2": -0.82, "optB88-vdW": -1.07, "HSE06-D3(BJ)": -1.15, "ωB97M-V": -0.86, "spread": "0.33 eV (37%)"}, "vibrations": "calculated", "desorption": {"log10_prefactor_per_second_at_400_C": 17.6, "log10_rate_constant_per_second": {"r²SCAN+rVV10": [10.3, 11.9, 12.9], "rev-vdW-DF2": [10.9, 12.4, "at once"], "optB88-vdW": [8.6, 10.6, 11.8], "HSE06-D3(BJ)": [7.8, 10.0, 11.4], "ωB97M-V": [10.6, 12.1, 13.1], "spread": [3.1, 2.4, null]}}}, "fastest_reaction_by_r²SCAN+rVV10_at_400_C": {"equation": "O–H* + MoO₂Br₂ → O–MoO₂Br* + HBr", "sort": "exchange of its Br with the face's O–H", "lengths_at_its_top_Å": {"O–H, parting": 1.15, "H–Br, forming": 1.75, "Mo–O, forming": 2.05}, "barrier_eV": {"r²SCAN+rVV10": 0.84, "rev-vdW-DF2": 0.97, "optB88-vdW": 1.07, "HSE06-D3(BJ)": 1.09, "ωB97M-V": 0.87, "spread": "0.25 eV (30%)"}, "top_eV": {"r²SCAN+rVV10": -0.05, "rev-vdW-DF2": 0.15, "optB88-vdW": 0.01, "HSE06-D3(BJ)": -0.06, "ωB97M-V": 0.01, "spread": "0.21 eV"}, "reaction_energy_with_the_by_product_in_the_gas_eV": {"r²SCAN+rVV10": 0.16, "rev-vdW-DF2": 0.26, "optB88-vdW": 0.13, "HSE06-D3(BJ)": 0.12, "ωB97M-V": 0.05, "spread": "0.21 eV (131%)"}, "desorption_barrier_of_the_by_product_eV": {"r²SCAN+rVV10": 0.38, "rev-vdW-DF2": 0.34, "optB88-vdW": 0.39, "HSE06-D3(BJ)": 0.4, "ωB97M-V": 0.32, "spread": "0.08 eV (21%)"}, "vibrations": "calculated", "log10_prefactor_per_second_at_400_C": 12.6}, "log10_rate_of_the_fastest_reaction_per_site_per_second": {"r²SCAN+rVV10": [-0.5, -0.7, -0.7], "rev-vdW-DF2": [-2.4, -2.1, -1.9], "optB88-vdW": [-1.0, -1.1, -1.0], "HSE06-D3(BJ)": [-0.4, -0.6, -0.7], "ωB97M-V": [-1.1, -1.1, -1.1], "spread": [2.0, 1.5, 1.2]}, "other_reactions": [{"equation": "O–H* + MoO₂Br₂ → O–MoOBr₂(OH)*", "r²SCAN+rVV10": {"top_eV": -0.3, "reaction_energy_eV": -0.39}, "notes_on_the_results": {"doubts": ["At 400 °C its product mostly falls back."]}}]}}, "co_reactant_on_the_clean_surface": {"Co(0001)": {"cell": "0.84 nm², 64 atoms before the gas, 3×3 k-points and 510 eV", "whole_molecule": {"held_by": "2 bonds between its H and the face's Co", "shortest_distances_Å": {"its H to the face's Co": 1.62}, "its_most_stretched_bond": "H–H, by 18%", "bader_charge_of_the_bound_molecule_e": -0.08, "binding_energy_eV": {"r²SCAN+rVV10": -0.34, "rev-vdW-DF2": -0.27, "optB88-vdW": -0.21, "spread": "0.13 eV (38%)"}, "vibrations": "calculated", "desorption": {"log10_prefactor_per_second_at_400_C": 14.0, "log10_rate_constant_per_second": {"r²SCAN+rVV10": [11.4, 12.0, 12.4], "rev-vdW-DF2": [12.1, 12.5, 12.8], "optB88-vdW": [12.7, 13.0, 13.2], "spread": [1.3, 1.0, 0.8]}}}, "fastest_reaction_by_r²SCAN+rVV10_at_400_C": {"equation": "H₂ → H* + H*", "doubts": ["Some of these results are doubtful; see the notes after them."], "sort": "scission of its H–H bond", "lengths_at_its_top_Å": {"H–H, parting": 1.14}, "bader_charge_of_the_gas's_atoms_at_its_end_e": -0.71, "barrier_eV": {"r²SCAN+rVV10": 0.06, "rev-vdW-DF2": 0.06, "optB88-vdW": 0.09, "spread": "0.03 eV"}, "top_eV": {"r²SCAN+rVV10": -0.27, "rev-vdW-DF2": -0.21, "optB88-vdW": -0.11, "spread": "0.16 eV (59%)"}, "reaction_energy_eV": {"r²SCAN+rVV10": -1.28, "rev-vdW-DF2": -0.98, "optB88-vdW": -0.89, "spread": "0.39 eV (30%)"}, "vibrations": "calculated", "notes_on_the_results": {"doubts": ["By r²SCAN+rVV10 at 400 °C its H could return within a second, so its rate holds only if that H is carried off."]}}, "log10_rate_of_the_fastest_reaction_per_site_per_second": {"r²SCAN+rVV10": [6.2, 6.1, 6.0], "rev-vdW-DF2": [6.2, 6.1, 6.0], "optB88-vdW": [6.0, 5.8, 5.7], "spread": [0.2, 0.3, 0.3]}}}, "co_reactant_on_what_the_precursor_leaves_at_250_C": {"SiO₂": {"the_fragment": "It's the product of O–H* + MoO₂Br₂ → O–MoO₂Br* + HBr. The fragment is taken as given. By r²SCAN+rVV10 at 250 °C and 10 Pa it forms at 10^-0.5 s⁻¹ for each site. An atom that is called the face's may be the fragment's.", "cell": "1.45 nm², 104 atoms before the gas, 1×1 k-points and 540 eV", "whole_molecule": {"held_by": "no bond or hydrogen bond, going by distances", "shortest_distances_Å": {"its H to the face's H": 2.07}, "bader_charge_of_the_bound_molecule_e": 0.01, "binding_energy_eV": {"r²SCAN+rVV10": -0.13, "rev-vdW-DF2": -0.15, "optB88-vdW": -0.17, "HSE06-D3(BJ)": -0.17, "ωB97M-V": -0.14, "spread": "0.04 eV (31%)"}, "vibrations": "calculated", "desorption": {"log10_prefactor_per_second_at_400_C": 12.8, "log10_rate_constant_per_second": {"r²SCAN+rVV10": [12.7, 12.7, 12.7], "rev-vdW-DF2": [12.5, 12.6, 12.6], "optB88-vdW": [12.3, 12.4, 12.5], "HSE06-D3(BJ)": [12.3, 12.5, 12.5], "ωB97M-V": [12.6, 12.6, 12.7], "spread": [0.4, 0.3, 0.2]}}}, "fastest_reaction_by_r²SCAN+rVV10_at_400_C": {"equation": "MoO₂Br* + H₂ → MoHO₂* + HBr", "sort": "transfer of its hydrogen to the fragment's Br", "reaction_energy_with_the_by_product_in_the_gas_eV": {"r²SCAN+rVV10": 1.45, "rev-vdW-DF2": 1.38, "optB88-vdW": 1.44, "HSE06-D3(BJ)": 1.31, "ωB97M-V": 1.21, "spread": "0.24 eV (17%)"}, "the_same_with_the_product_settled_to_a_lower_form_which_the_rates_do_not_use_eV": {"r²SCAN+rVV10": 1.07, "rev-vdW-DF2": 1.04, "optB88-vdW": 1.12, "HSE06-D3(BJ)": 0.94, "ωB97M-V": 0.86, "spread": "0.26 eV (24%)"}, "desorption_barrier_of_the_by_product_eV": {"r²SCAN+rVV10": 0.33, "rev-vdW-DF2": 0.3, "optB88-vdW": 0.32, "HSE06-D3(BJ)": 0.3, "ωB97M-V": 0.1, "spread": "0.23 eV (70%)"}, "vibrations": "calculated", "notes_on_the_results": {"doubts": ["Its energy rises all the way to its products, with no transition state."]}}, "log10_rate_of_the_fastest_reaction_per_site_per_second": {"r²SCAN+rVV10": [-7.6, -4.8, -3.0], "rev-vdW-DF2": [-7.0, -4.3, -2.7], "optB88-vdW": [-7.5, -4.7, -2.9], "HSE06-D3(BJ)": [-6.4, -3.8, -2.2], "ωB97M-V": [-6.8, -4.3, -2.6], "spread": [1.2, 1.0, 0.8]}, "other_reactions": [{"equation": "MoO₂Br* + H₂ → MoHOBr(OH)*", "doubts": ["Some of these results are doubtful; see the notes after them."], "r²SCAN+rVV10": {"top_eV": 1.3, "reaction_energy_eV": -0.04}, "notes_on_the_results": {"doubts": ["At 400 °C its product mostly falls back.", "Another proposed path, which might be lower, came to nothing in DFT."]}}]}}, "comparison": {"about": "These are calculated steps on ideal slabs, and no forecast of whether or where a film grows, even where the methods agree. A rule that we built on such steps called 22 of 50 published cases of selective deposition rightly (44%), where always saying “no selectivity” gets 25. What follows comes from the same states as the rates above. The precursor's uptake is how often an empty site gains it for at least a second. Where the bound molecule stays that long, every collision is assumed to count, less any that a calculated saddle before that state turns back. Otherwise it's the collisions times the chance of its likeliest reaction that leaves its central atom there. It has a range where a product can fall back or carry that atom off, or where the whole molecule, if it ignored its neighbours, would fill most sites but leaves within a second, as the further step that uses that state up takes a second or no time. Where r²SCAN+rVV10 has a by-product leave within that second, its calculated exit is the further step, and gives no range.", "log10_of_the_precursor's_uptake_on_Co(0001)_over_that_on_SiO₂": {"r²SCAN+rVV10": ["2.2 to 4.6", "2.8 to 4.7", "3.2 to 4.7"], "rev-vdW-DF2": ["3.4 to 6.5", "3.8 to 6.2", "3.2 to 5.2"], "optB88-vdW": ["2.3 to 5.2", "2.9 to 5.1", "2.6 to 4.4"], "spread": [1.9, 1.5, 0.8]}, "at_400_C": "By r²SCAN+rVV10, on Co(0001) the precursor binds by 3.1 eV and stays, and is assumed to be taken up at every collision, which is an upper limit, as any barrier on its way in is left out. On Co(0001) its bound state already has a bond far longer than in the gas, and so is partly reacted. On SiO₂ the precursor is taken up by reacting (O–H* + MoO₂Br₂ → O–MoO₂Br* + HBr), at about 10^-1 s⁻¹, or at about 10^1 s⁻¹ if the product of another path (O–H* + MoO₂Br₂ → O–MoOBr₂(OH)*), which can fall back, is used up at once. Its calculated uptake is at least tenfold faster on Co(0001) by all 3 methods."}, "run_times": {"about": "Measured hours of all the calculations that this pair draws on, most of which other records share. A card is a GPU.", "programs": ["dft", "dft", "PET-MAD-S 1.6.0", "PET-OMat-S 1.0.0", "simple-dftd3 1.7"], "r²SCAN+rVV10": {"core_hours": 911.27}, "rev-vdW-DF2": {"core_hours": 17.36}, "optB88-vdW": {"core_hours": 18.8}, "HSE06-D3(BJ)": {"core_hours": 5.14, "card_hours": 0.06}, "ωB97M-V": {"core_hours": 31.94, "card_hours": 0.12}, "searches, and other runs": {"core_hours": 168.55, "card_hours": 0.11}}}